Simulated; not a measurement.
{"formula": "Pd5HgAs", "space_group": "P4/mmm", "property": "phonon-limited electrical resistivity", "method": {"name": "Harmonic phonons and their coupling to the electrons by linear response in PBEsol, with spin–orbit coupling, and then the Boltzmann equation, whose result our own script scales to the converged plasma energy", "program": "dft", "known_error": "In our tests on 16 heavy metals it gave 0.6 to 1.3 times the measured resistivities, and typically 0.85 times."}, "notes": ["The mesh of phonons stands for a supercell 12 Å wide. The electrons' smearing of 0.4 eV, with which the phonons were calculated, can hide a weak charge-density wave. For the sums over the Fermi surface, the phonons and their coupling were interpolated onto a much denser mesh.", "The resistivity that is given without an axis is the inverse of the conductivity's mean over directions, the mean free path is a mean too, and the plasma energy a root mean square.", "The mean free path isn't scaled to the converged plasma energy, and its convergence with the mesh for the Fermi surface wasn't checked. With an eighth of the points on the mesh for the Fermi surface, the resistivity comes out within 1%, and the wire's differs by under 1%. The full mesh's density of states is within 3% of the converged one. The phonons' own mesh wasn't refined. At q = (0.5, 0, 0), q = (0.5, 0, 0.5), q = (0.5, 0.5, 0) and q = (0.5, 0.5, 0.5) in the reciprocal axes of the cell that is given, where a distortion would double the primitive cell, the phonons are merely interpolated, so an instability there could be missed.", "In our tests on 19 superconductors, which were without spin–orbit coupling, λ in PBEsol missed the value inferred from experiment by a factor of 1.4 on average.", "It's in PBEsol since we don't run r²SCAN's linear response with spin–orbit coupling."], "caution": "Some of these results are doubtful; see the notes after them.", "values": {"resistivity_300K_microohm_cm": 9.1, "resistivity_by_axis_300K_microohm_cm": {"a": 9.2, "c": 8.8}, "resistivity_rise_300K_percent_per_K": 0.35, "resistivity_77K_microohm_cm": 1.7, "resistivity_of_8nm_wire_along_best_of_three_axes_300K_microohm_cm": 24, "current_weighted_mean_free_path_300K_nm": 16, "drude_lifetime_300K_fs": 22, "electronic_thermal_conductivity_by_wiedemann_franz_300K_W_per_m_K": 81, "plasma_energy_eV": 5.0, "plasma_energy_by_axis_eV": {"a": 4.9, "c": 5.2}, "root_mean_square_fermi_speed_1e6_m_per_s": 0.64, "states_of_both_spins_at_fermi_level_per_eV_per_atom": 0.37, "electron_phonon_coupling_lambda": 0.19, "transport_electron_phonon_coupling": 0.2, "phonon_energy_below_which_half_of_the_transport_coupling_lies_meV": 13, "phonon_energy_below_which_half_of_the_resistivity_at_77K_lies_meV": 12}, "structure": {"cell": {"a": 4.017, "c": 7.073}, "sites": [["Pd", "1a", 0, 0, 0], ["Pd", "4i", 0, 0.5, 0.292], ["Hg", "1c", 0.5, 0.5, 0], ["As", "1b", 0, 0, 0.5]], "relaxed_in": "r²SCAN", "starting_structure": "a calculated one from the Materials Project"}, "ground_state": {"method": "r²SCAN", "program": "dft", "energy_above_hull_meV_per_atom": 0, "magnetic_order": "none"}, "notes_on_the_results": {"notes": ["The values aren't for the structure given, but for the one to which it relaxes again in PBEsol without spin–orbit coupling, where its volume is 2.6% smaller.", "In μΩ cm, the resistivity is 1207 times the transport coupling, λ_tr, over the square of the plasma energy in eV, times 0.97 for how fully 300 K excites the phonons, and times 0.97 for the rest: the current favours the states that scatter least, and the bands change within kT of the Fermi level. The rise with temperature and the value at 77 K are by Ziman's formula, which at 77 K lay 10 to 80% above the full Boltzmann equation in our tests.", "The wire is a square one along c, the best of three directions at right angles, whose walls scatter every electron diffusely. Wires in other directions may differ: in our two tests on cubic metals, they gave up to 7% more in NiAl, and about twice as much in ReO₃."]}, "run_times": {"this_property": ["PBEsol single point, 2 runs (7 atoms): 5 s (72 k-points) and 12 s (810 k-points) on 4 vCPUs (AMD EPYC).", "PBEsol relaxation (7 atoms, 384 k-points, 6 steps): 17 s on 4 vCPUs (AMD EPYC).", "PBEsol+SOC DFPT electron–phonon coupling with its ground state, Boltzmann resistivity and Eliashberg equations (7 atoms, 486 k-points, 18-point q-mesh, 9,216-point fine k- and q-mesh): 22 min on 60 vCPUs (Intel Xeon).", "Together these used 22 vCPU-hours."]}}